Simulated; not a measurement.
{"formula": "Mn3FeO8", "space_group": "P6_3mc", "property": "Bader charges", "method": {"name": "r²SCAN+U (U = 1.7 eV on Mn and 2.5 eV on Fe), with Bader's analysis of the density", "program": "our DFT code", "known_error": "In our tests on over 100 crystals, our DFT code's and VASP's mean charges of an element differed by 0.01 e in the median, and by about 0.3 e at most, in perchlorates, where our DFT code's match a calculation with all the electrons."}, "notes": ["Sites are numbered by element in the order of the structure's list, and are given only where an element's atoms differ by 0.05 e or more.", "A range is over the atoms of one site, which the magnetic order or its distortion makes unlike.", "A Bader charge is not an oxidation state: in a salt it's usually smaller, and in an alloy it also counts how the atoms share the space.", "Our own script averages the atoms' charges, and gives any maximum of the density on a bond between two like atoms of a non-metal or metalloid to those atoms.", "The remaining notes are on the crystal's structure and ground state.", "In our tests on oxides, the gap in r²SCAN with a U missed measured ones by 0.5 eV on average, and was about as often too wide as too narrow.", "r²SCAN+U can choose the wrong magnetic order, or give one to a crystal that really has none."], "caution": "The crystal's structure or ground state is in some doubt; see the notes after the results.", "values": {"mean_charges_e": {"Mn": 2.0, "Fe": 1.98, "O": -1.0}, "charges_of_unlike_sites_e": {"O1": -0.99, "O2": -1.0, "O3": {"from": -1.08, "to": -1.02}, "O4": {"from": -0.98, "to": -0.91}}, "mean_basin_volumes_Å3": {"Mn": 6.7, "Fe": 7.1, "O": 12.0}}, "structure": {"cell": {"a": 5.677, "c": 8.851}, "sites": [["Mn", "6c", 0.1678, 0.8322, 0], ["Fe", "2b", "1/3", "2/3", 0.2792], ["O", "2a", 0, 0, 0.1044], ["O", "2b", "1/3", "2/3", 0.8909], ["O", "6c", 0.1659, 0.8341, 0.3898], ["O", "6c", 0.4801, 0.5199, 0.1245]], "relaxed_in": "r²SCAN+U (U = 1.7 eV on Mn and 2.5 eV on Fe)", "starting_structure": "a calculated one from the Alexandria database"}, "ground_state": {"method": "r²SCAN+U", "program": "our DFT code", "energy_above_hull_meV_per_atom": 95, "magnetic_order": "ferrimagnetic", "kind_of_order_is_decided_in_this_method": false}, "notes_on_the_results": {"notes": ["The remaining notes are on the crystal's structure and ground state.", "The magnetic order is undecided, since the lowest states are too close to rank with confidence.", "In its magnetic order, a distortion shifts atoms by up to 0.08 Å, which is averaged out in the structure that is given."]}, "run_times": {"this_property": ["Our DFT code, r²SCAN+U single point with Bader charges (24 atoms, 240 k-points, spin-polarised): 39 s on 16 vCPUs (AMD EPYC)."]}}